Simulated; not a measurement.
{"formula": "Tl2MnTe2", "space_group": "Ibam", "property": "refractive index and optical absorption", "method": {"name": "r²SCAN+rVV10 by independent particles, moved to HSE06's gap, without excitons, local fields, phonons or spin–orbit coupling", "program": "dft", "known_error": "We have no test on magnets, and in our tests on 54 other crystals with direct gaps over 1.2 eV, it missed the refractive index measured below the gap by 3% on average."}, "notes": ["Spin–orbit coupling, which is left out, narrows the band gap by an estimated 0.18 eV, and may move the onsets by as much.", "The onsets share the error of HSE06's gap. In our tests on 44 magnetic insulators of 3d metals, HSE06 missed the measured gap, mostly an edge of absorption, by 0.7 eV on average, and was usually too wide.", "The remaining notes are on the crystal's structure and ground state.", "Without a U, the gap in r²SCAN+rVV10 of a compound with moments on an open d shell can be several times too narrow.", "With spin–orbit coupling a gap in r²SCAN+rVV10 is usually too narrow, so it needn't be nearer the real one than the gap without.", "r²SCAN+rVV10 can choose the wrong magnetic order, or give one to a crystal that really has none."], "caution": "Some of these results are doubtful; see the notes after them.", "values": {"refractive_index_at_long_wavelengths": 3.26, "electronic_permittivity": 10.6, "refractive_index_at_589_nm": 4.34, "refractive_index_at_589_nm_by_polarisation": {"along a": 4.08, "along b": 4.69, "along c": 4.26}, "birefringence_at_long_wavelengths": 0.102, "birefringence_at_589_nm": 0.623, "abbe_number": null, "onset_of_direct_absorption_at_1_per_μm_eV": 1.8, "onset_above_band_gap_eV": 0.15, "onset_of_direct_absorption_at_10_per_μm_eV": 2.09, "direct_absorption_at_589_nm_per_μm": 10, "efficiency_of_an_ideal_solar_cell_0.5_μm_thick_by_direct_absorption_percent": 24.7}, "structure": {"cell": {"a": 7.155, "b": 13.811, "c": 6.72}, "sites": [["Tl", "8j", 0.1741, 0.3588, 0], ["Mn", "4a", 0, 0, 0.25], ["Te", "8j", 0.2056, 0.1133, 0]], "relaxed_in": "r²SCAN+rVV10", "starting_structure": "a calculated one, made by putting other elements into a structure from the Materials Project or the Crystallography Open Database and relaxing it with the learned potential PET-OMat"}, "ground_state": {"method": "r²SCAN+rVV10", "program": "dft", "energy_above_hull_meV_per_atom": 15, "magnetic_order": "antiferromagnetic"}, "notes_on_the_results": {"notes": ["Every transition is moved up by 0.33 eV, which makes the least direct gap 1.74 eV, as in HSE06. The band gap in HSE06 is 1.65 eV, and without phonons nothing is absorbed between the two.", "The transition across r²SCAN+rVV10's least direct gap is weak: its Kane energy 2|p|²/m is 0.17 eV, as a mean over polarisations (0.09 along a, 0.41 along b and 0.00 along c). The first transition at that point whose mean Kane energy is 1 eV or more lies 1.24 eV higher.", "Some polarisation reaches 1 per μm at 1.77 eV, and at 1.98 eV all of them do, a spread of 0.21 eV. By axis, it is first reached at 1.77 eV along a, 1.83 eV along b and 1.98 eV along c.", "Up to 9 eV, the mean ε₂, smoothed by 0.1 eV, has a peak of 19 at 3.0 eV.", "Light of 589 nm lies above the direct gap, so the index there is the real part of a complex one, which we haven't tested and which can change fast with the wavelength. The mean index rises by 0.2820 from 656 to 486 nm, for an Abbe number of 11.9, which doesn't count, since the crystal absorbs at or near those wavelengths.", "Sunlight (AM1.5G) offers 23.9 mA/cm² above the band gap of 1.65 eV, of which a film 500 nm thick on a mirror, with no reflection at its front, absorbs 19.9 by direct transitions. With only the radiative loss of a perfect absorber with that gap, a film's efficiency would be 24.7%.", "In a magnet one shift for all transitions is crude, and those within an ion's own shell, which colour many such crystals, are missing. Its magnetic order, with its orbitals, has less symmetry than the given structure, and so adds to any difference between polarisations. Domains, or warmth, would average that part out. If p, d or f levels of Tl and Te form a band edge, spin–orbit coupling mixes them, which can brighten a weak or forbidden transition, though not one that parity forbids, and can shrink the spread between polarisations.", "The order of its spins splits polarisations that the given structure makes alike, so the spread of the onsets is unsure, and the birefringence may owe something to that order.", "The remaining notes are on the crystal's structure and ground state.", "In its magnetic order, a distortion strains the crystal by up to 1.2% and shifts atoms by up to 0.04 Å, which is averaged out in the structure that is given.", "The ground state's band edges weren't searched for again with spin–orbit coupling, so its gap with that may be too wide."]}, "run_times": {"this_property": ["HSE06 single point with band energies (20 atoms, 15 k-points, bands at 8 k-points, spin-polarised): 1.7 min on 32 vCPUs (Intel Xeon).", "PBEsol+U single point (20 atoms, 5 k-points, spin-polarised): 16 s on 4 vCPUs (Intel Xeon).", "HSE06 single point (20 atoms, 15 k-points, spin-polarised): 53 s on 32 vCPUs (Intel Xeon).", "r²SCAN+rVV10 single point with independent-particle optics (20 atoms, 64 k-points, 280 bands, k·p interpolation between the k-points, spin-polarised): 1.9 min on 16 vCPUs (Intel Xeon).", "r²SCAN+rVV10 single point with independent-particle optics (20 atoms, 64 k-points, 1 k-point for the optics, 53 empty bands, spin-polarised): 79 s on 16 vCPUs (Intel Xeon).", "Together these used 2.3 vCPU-hours."]}}